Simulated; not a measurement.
{"formula": "C12H8CdCl2N2", "space_group": "C2/c", "property": "Bader charges", "method": {"name": "r²SCAN+rVV10, with Bader's analysis of the density", "program": "our DFT code", "known_error": "In our tests on over 100 crystals, our DFT code's and VASP's mean charges of an element differed by 0.01 e in the median, and by about 0.3 e at most, in perchlorates, where our DFT code's match a calculation with all the electrons."}, "notes": ["Sites are numbered by element in the order of the structure's list, and are given only where an element's atoms differ by 0.05 e or more.", "A Bader charge is not an oxidation state: in a salt it's usually smaller, and in an alloy it also counts how the atoms share the space.", "Our own script averages the atoms' charges, and gives any maximum of the density on a bond between two like atoms of a non-metal or metalloid to those atoms.", "The remaining notes are on the crystal's structure and ground state.", "The gap in r²SCAN+rVV10 is typically 20 to 30% too narrow, by our tests."], "structure": {"cell": {"a": 16.267, "b": 10.485, "c": 7.168, "beta": 107.71}, "sites": [["N", "8f", 0.0763, 0.2447, 0.3992], ["H", "8f", 0.0705, 0.1919, 0.8765], ["H", "8f", 0.1746, 0.339, 0.5973], ["H", "8f", 0.1955, 0.0701, 0.0929], ["H", "8f", 0.2581, 0.1393, 0.7282], ["Cd", "4e", 0, 0.4276, 0.25], ["C", "8f", 0.0391, 0.1025, 0.8197], ["C", "8f", 0.0409, 0.132, 0.326], ["C", "8f", 0.081, 0.0142, 0.3953], ["C", "8f", 0.1507, 0.2456, 0.541], ["C", "8f", 0.1619, 0.0184, 0.5399], ["C", "8f", 0.1966, 0.1341, 0.6142], ["Cl", "8f", 0.1002, 0.4242, 0.0046]], "relaxed_in": "r²SCAN+rVV10", "starting_structure": "a measured one from the Crystallography Open Database"}, "values": {"mean_charges_e": {"N": -1.33, "H": 0.1, "Cd": 1.24, "C": 0.17, "Cl": -0.69}, "charges_of_unlike_sites_e": {"C1": -0.03, "C2": 0.53, "C3": 0.0, "C4": 0.57, "C5": -0.03, "C6": -0.03}, "mean_basin_volumes_Å3": {"N": 13.9, "H": 6.8, "Cd": 16.0, "C": 9.8, "Cl": 33.8}}, "ground_state": {"method": "r²SCAN+rVV10", "program": "our DFT code", "energy_above_hull_meV_per_atom": 185, "magnetic_order": "none"}, "notes_on_the_results": {"notes": ["The basins leave out 3% of the cell, where the density is under 0.001 electrons per bohr³."]}, "run_times": {"this_property": ["Our DFT code, r²SCAN+rVV10 single point with Bader charges (50 atoms, 72 k-points): 24 s on 16 vCPUs (AMD EPYC)."]}}